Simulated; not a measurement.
{"formula": "YTaPd2Sn2", "space_group": "Pmn2_1", "property": "spin–orbit splittings at the band edges", "method": {"name": "r²SCAN with spin–orbit coupling", "program": "dft", "known_error": "In our tests on 11 semiconductors with no atom heavier than tellurium, r²SCAN's split-off energies were typically 5% under the measured ones (in Carrier and Wei, arXiv:cond-mat/0403409), while its gaps are usually too narrow, and its spin splittings have had only one test against measurement (Sakano et al., arXiv:1205.3005)."}, "notes": ["The bands, and so the gap, were made self-consistent with spin–orbit coupling, with no atom moved.", "Coordinates of k are in the reciprocal axes of the conventional cell.", "The remaining notes are on the crystal's structure and ground state.", "In an intermetallic compound, boride, carbide or silicide of a transition metal, the gap in r²SCAN can be too wide as well as too narrow."], "values": {"r²SCAN_gap_without_the_coupling_eV": 0.43, "r²SCAN_gap_with_the_coupling_eV": 0.38, "valence_top_at": "near k = (0.04, 0, 0)", "conduction_bottom_at": "near k = (0.48, 0, 0)", "valence_spin_splitting_meV": 12, "valence_spin_splitting_coefficient_α_eV_Å": 0.13, "conduction_spin_splitting_meV": 23, "conduction_spin_splitting_coefficient_α_eV_Å": 0.4}, "structure": {"cell": {"a": 4.489, "b": 9.04, "c": 6.424}, "sites": [["Y", "2a", 0, 0.1213, 0], ["Ta", "2a", 0, 0.6233, 0.0044], ["Pd", "2a", 0, 0.3905, 0.2642], ["Pd", "2a", 0, 0.8535, 0.2375], ["Sn", "2a", 0, 0.1339, 0.4928], ["Sn", "2a", 0, 0.6214, 0.5169]], "relaxed_in": "r²SCAN", "starting_structure": "a calculated one from the Open Quantum Materials Database"}, "ground_state": {"method": "r²SCAN", "program": "dft", "energy_above_hull_meV_per_atom": 45, "magnetic_order": "none"}, "notes_on_the_results": {"notes": ["Without the coupling, neither edge is a threefold level that lies clear of the other bands, so no split-off energy is given.", "Spins at the valence edge: the band's two branches lie 12 meV apart. The edge lies 0.058 Å⁻¹ from Γ, where time reversal makes them meet, and 3.5 meV higher than the band there. Near Γ they part by 2αk, with a linear coefficient α of 0.13 eV Å along [0 1 0], 0.11 along [1 0 0], and next to nothing at right angles to both. The spins turn the opposite way to k as k goes round the point, in Dresselhaus's pattern. Their component along any one axis makes up at most 59% of their squared length, with each direction of k weighted by its splitting squared. Rashba's pattern makes up 1% of the spins' squared length, with the same weights.", "Spins at the conduction edge: the band's two branches lie 23 meV apart. The edge lies 0.029 Å⁻¹ from the zone-boundary point k = (0.5, 0, 0), where time reversal makes them meet, and 5.9 meV lower than the band there. Near that point they part by 2αk, with a linear coefficient α of 0.40 eV Å along [1 0 0], 0.28 along [0 0 1], and next to nothing at right angles to both. The spins keep mostly to one axis, along [0 1 0]. Their component along it makes up 100% of their squared length, with each direction of k weighted by its splitting squared. But the spin–orbit field that splits the branches keeps less to one axis than the spins do, since they follow it more fully along some axes than along others. The field's share, which is the largest α² over the sum of α² along α's three principal axes, is 67%, and counts as the overall share. Rashba's pattern makes up 50% of the spins' squared length, with the same weights."]}, "run_times": {"this_property": ["r²SCAN+SOC single point with band energies (12 atoms, 60 k-points, with a search for the band edges over many further k-points): 48 s on 16 vCPUs (Intel Xeon)."]}}